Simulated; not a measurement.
{"formula": "BiSbTe3", "space_group": "R3m", "property": "large polarons", "method": {"name": "r²SCAN+rVV10, by Fröhlich's model and Feynman's solution of it, from the band masses, the Born charges and the vibrations at Γ, with the response to a field in r²SCAN", "program": "dft", "known_error": "In our tests on six simple semiconductors and halides, the electrons' coupling lay within 20% of the value that follows from measurements in five (listed by Devreese, arXiv:cond-mat/0004497) and was half of it in CuCl (whose measured phonon we took from memory), and holes, edges of d or f bands and compounds of Pb, Bi or Po weren't tested."}, "notes": ["Spin–orbit coupling is left out. Where the edge is made of the p, d or f levels of Bi or Sb or Te, it can change a mass severalfold, and the other values change with the mass.", "Masses are in electron masses, at the polar phonons' energy from each band edge, and α is the Fröhlich coupling. The model leaves out short-range forces, which can trap a carrier whatever its α.", "The remaining notes are on the crystal's structure and ground state.", "Without spin–orbit coupling, the gap in r²SCAN+rVV10 of a compound of Pb, Bi or Po can be far wider than the real one, as it is in PbTe and Bi₂Te₃.", "With spin–orbit coupling a gap in r²SCAN+rVV10 is usually too narrow, so it needn't be nearer the real one than the gap without."], "caution": "Some of these results are doubtful; see the notes after them.", "values": {"electron_frohlich_coupling": 0.249, "electron_polaron_binding_meV": 3.8, "electron_polaron_mass_m_e": 0.13, "hole_frohlich_coupling": 0.262, "hole_polaron_binding_meV": 4.0, "hole_polaron_mass_m_e": 0.15, "mean_longitudinal_polar_phonon_meV": 15}, "structure": {"cell": {"a": 4.338, "c": 31.257}, "sites": [["Bi", "3a", 0, 0, 0], ["Sb", "3a", 0, 0, 0.2046], ["Te", "3a", 0, 0, 0.3893], ["Te", "3a", 0, 0, 0.6006], ["Te", "3a", 0, 0, 0.8181]], "relaxed_in": "r²SCAN+rVV10", "starting_structure": "a calculated one from the Materials Project"}, "ground_state": {"method": "r²SCAN+rVV10", "program": "dft", "energy_above_hull_meV_per_atom": 2, "magnetic_order": "none"}, "notes_on_the_results": {"notes": ["ε∞ is 29.69 and ε₀ is 105, and 1/ε∞ − 1/ε₀, as a mean over directions, is 0.0229. The longitudinal polar modes that screen most lie between 12 and 18 meV.", "Electrons, at Γ: the conductivity mass is 0.12, and α uses ⟨√m⟩² = 0.13. Summed over the polar modes, α is 0.25, and with a mean phonon of 15 meV the length √(ħ/2mω) is 43.7 Å. The polaron is bound by 3.8 meV, and its mass is 0.13. With the band's anisotropy, the coupling is taken to add to the polaron's mass as α = 0.28 would in a round band. By direction and band, the masses run from about 0.092 to 0.33 or more, so one mass stands for them only roughly. Another valley, 0.09 eV further from the gap, is left out.", "Holes, at Γ: the conductivity mass is 0.14, and α uses ⟨√m⟩² = 0.15. Summed over the polar modes, α is 0.26, and with a mean phonon of 15 meV the length √(ħ/2mω) is 41.5 Å. The polaron is bound by 4.0 meV, and its mass is 0.15. Another valley, 0.10 eV further from the gap, is left out.", "With so narrow a calculated gap, ε∞ and a light band's mass can be far off, and the polarons' values with them.", "Spin–orbit coupling closes the gap in r²SCAN+rVV10, so these values, which leave it out, may be far off."]}, "run_times": {"this_property": ["r²SCAN+rVV10 finite-difference Γ-point phonons with their ground state (5 atoms, 338 k-points): 1.7 min on 16 vCPUs (AMD EPYC).", "r²SCAN DFPT permittivity and Born charges with their ground state (5 atoms, 338 k-points, 2,704-point k-mesh for the field's response in a reduced basis): 20 min on 16 vCPUs (AMD EPYC).", "r²SCAN+rVV10 single point with band energies, 7 runs (5 atoms, 144 k-points): from 10 s (bands at 2 k-points) to 18 s (bands at 56 k-points) on 4 vCPUs (AMD EPYC), summing to 92 s.", "Together these used 5.8 vCPU-hours."]}}